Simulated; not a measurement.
{"formula": "Y3PdAl3Si2", "space_group": "P-62m", "property": "relaxed structure and formation energy", "method": {"name": "r²SCAN", "program": "dft", "known_error": "On alloys and other crystals with few anions or none in our tests, it missed measured formation enthalpies by 0.05 eV per atom and volumes by 1.5% on average. Its competing phases and elements may have used one too. Put on one zero, their energies agreed within 0.13 meV per atom in nine of ten, but about one magnetic run in fifty ended in another state."}, "notes": ["A learned potential took the relaxation's first steps, and DFT finished it. No distortion of lower symmetry was looked for, except any that an order of spins or orbitals brings, so the crystal may be unstable against one.", "The hull is built from a list of measured and predicted phases of these elements, in the same method. Most of those were relaxed by a learned potential and then loosely by DFT, which in a few left the potential's cell as it was.", "In our tests the cohesive energies of 22 transition metals missed by 0.4 eV per atom on average, and a compound carries its elements' errors in proportion.", "The states at the Fermi level are averaged over about 0.1 eV.", "The formation energy is relative to hcp Y (ferromagnetic in r²SCAN, unlike the real metal; the moments lower that metal by about 40 meV per Y atom), fcc Pd (ferromagnetic in r²SCAN, unlike the real metal; the moments lower that metal by about 10 meV per Pd atom), fcc Al and diamond Si.", "Our list of phases has no other structure of this formula, so none was compared."], "values": {"formation_energy_eV_per_atom": -0.847, "energy_above_hull_meV_per_atom": 0, "cohesive_energy_eV_per_atom": 4.91, "band_gap_eV": 0.0, "states_at_fermi_level_per_eV_per_atom": 0.37, "unenhanced_sommerfeld_coefficient_mJ_per_K2_per_mol_of_atoms": 0.88, "density_g_per_cm3": 4.86, "volume_Å3_per_atom": 19.39, "magnetic_order": "none", "dimensions_of_bonding": 3, "is_polar": false, "nearest_neighbours_Å": {"Pd–Al": 2.68, "Al–Si": 2.69, "Y–Pd": 2.87}, "neighbours": {"Y": "1 Pd at 2.87 Å, 4 Si at 2.97 Å, 6 Al (2 at 3.19 and 4 at 3.28 Å) and 4 Y at 3.58 Å", "Pd": "6 Al at 2.68 Å and 3 Y at 2.87 Å", "Al": "2 Pd at 2.68 Å, 2 Si at 2.69 Å, 2 Al at 2.82 Å and 6 Y (2 at 3.19 and 4 at 3.28 Å)", "Si": "3 Al at 2.69 Å and 6 Y at 2.97 Å"}, "shortest_distances_of_other_pairs_Å": {"Si–Si": 3.97}, "lowest_mixture_of_other_formulas": [{"formula": "YSi", "space_group": "Cmcm", "share_of_atoms": 0.444, "formation_energy_eV_per_atom": -0.9, "structure_is_from": "the Materials Project"}, {"formula": "Y3Pd2Al7", "space_group": "R-3m", "share_of_atoms": 0.348, "formation_energy_eV_per_atom": -0.747, "structure_is_from": "Alexandria"}, {"formula": "Y4Pd9Al24", "space_group": "P-1", "share_of_atoms": 0.179, "formation_energy_eV_per_atom": -0.752, "structure_is_by_analogy": true}, {"formula": "YPd2Al3", "space_group": "P6/mmm", "share_of_atoms": 0.029, "formation_energy_eV_per_atom": -0.902, "structure_is_by_analogy": true}], "energy_above_that_mixture_meV_per_atom": -26}, "structure": {"cell": {"a": 6.884, "c": 4.252}, "sites": [["Y", "3f", 0.4174, 0, 0], ["Pd", "1a", 0, 0, 0], ["Al", "3g", 0.7632, 0, 0.5], ["Si", "2d", "1/3", "2/3", 0.5]], "relaxed_in": "r²SCAN", "before_relaxation": {"source": "a calculated one from the Open Quantum Materials Database", "space_group": "P-62m", "cell": {"a": 6.901, "c": 4.249}, "sites": [["Y", "3f", 0.4185, 0, 0], ["Pd", "1a", 0, 0, 0], ["Al", "3g", 0.7621, 0, 0.5], ["Si", "2d", "1/3", "2/3", 0.5]]}}, "notes_on_the_results": {"notes": ["The relaxed crystal is itself among the listed phases, one from OQMD.", "No lower state came from starting with parallel spins. The first, coarse run had moments, which died in the relaxation."]}, "run_times": {"relaxation_and_ground_state": ["The learned potential PET-MAD, first guess at the structure, which DFT may not use (9 atoms): 10 s on 4 vCPUs (Intel Xeon).", "r²SCAN single point, 5 runs (9 atoms): from 9 s (200 k-points, light settings) to 21 s (96 k-points, spin-polarised) on 4 vCPUs (AMD EPYC), summing to 72 s.", "r²SCAN relaxation, 2 runs (9 atoms, 324 k-points, spin-polarised, 5 steps): 15 to 16 s each on 16 vCPUs (AMD EPYC).", "r²SCAN single point with band energies (9 atoms, 324 k-points, bands at 134 k-points): 11 s on 16 vCPUs (AMD EPYC).", "Together these used 17 vCPU-minutes."]}}